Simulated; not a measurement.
{"series": "Capture at the levels of Be_C in 4H-SiC", "what_changes": "the charge", "about": "These values are gathered from the members' own records, and the series may have further members that aren't given here. A pair of members is compared in the methods that have both. The methods disagree on it if two put it in opposite orders, each by more than any stated margin, and it's otherwise too close to tell if one is within that margin. Signs are counted likewise. A percentage is null where the mean size is within the margin. Agreement between methods doesn't show that they're right.", "quantities": [{"quantity": "the level above the valence band, in eV", "methods_and_checks": ["DFT, in supercells of 120 to 224 sites, with the screened hybrid HSE06, r²SCAN with 1/ε∞ of exact exchange (DD-r²SCAN), the middle-range hybrid HISS and plain r²SCAN. Each has its own band edges and its own curves, along the line between the two charges' minima. A small v is a vacancy. HSE06's levels passed their lab check, missing 55 measured ones, mostly in Si, Ge and GaN, by 0.13 eV on average (10% of the gap), while HISS's and r²SCAN's failed it. HSE06's differences within a host missed by 0.14 eV, nearly their own mean size, its only three in oxides were about 0.4 eV too shallow, and no gate oxide or silicon nitride was checked."], "members": [{"member": "(+4/+3)", "note": "It lies on the quasi-cubic site of C. Its own record has further notes. In Be_C(+4), Be has left its site. In Be_C(+3), Be has left its site.", "HSE06": 0.74, "HISS": 1.07, "r²SCAN": 0.29}, {"member": "(+3/+2)", "note": "It lies on the quasi-cubic site of C. Its own record has further notes. In Be_C(+3), Be has left its site. In Be_C(+2), Be has left its site.", "HSE06": 0.78, "DD-r²SCAN": 0.99, "r²SCAN": 0.47}, {"member": "(+1/0)", "note": "It lies on the quasi-cubic site of C. +1 is never the stable charge. Its own record has further notes."}, {"member": "(0/-1)", "note": "It lies on the quasi-cubic site of C. Its own record has further notes."}, {"member": "(-1/-2)", "note": "It lies on the quasi-cubic site of C. Its own record has further notes.", "HSE06": 2.22, "DD-r²SCAN": 2.42, "HISS": 2.57, "r²SCAN": 1.91}]}, {"quantity": "the mean of the two charges' relaxation energies, in eV", "methods_and_checks": ["DFT, in supercells of 120 to 224 sites, with the screened hybrid HSE06, r²SCAN with 1/ε∞ of exact exchange (DD-r²SCAN), the middle-range hybrid HISS and plain r²SCAN. Each has its own band edges and its own curves, along the line between the two charges' minima. A small v is a vacancy. These missed their lab check: 20 in HSE06, mostly in GaN, were too large by 0.17 eV on average (53% of their mean), as an offset and not a factor, though changes within a host were good to 28%."], "members": [{"member": "(+4/+3)", "note": "It lies on the quasi-cubic site of C. Its own record has further notes. In Be_C(+4), Be has left its site. In Be_C(+3), Be has left its site.", "HISS": 0.55, "r²SCAN": 0.5}, {"member": "(+3/+2)", "note": "It lies on the quasi-cubic site of C. Its own record has further notes. In Be_C(+3), Be has left its site. In Be_C(+2), Be has left its site.", "HSE06": 0.67, "DD-r²SCAN": 0.7, "HISS": 0.8, "r²SCAN": 0.63}, {"member": "(+1/0)", "note": "It lies on the quasi-cubic site of C. +1 is never the stable charge. Its own record has further notes.", "HSE06": 0.46, "DD-r²SCAN": 0.47, "HISS": 0.5, "r²SCAN": 0.41}, {"member": "(0/-1)", "note": "It lies on the quasi-cubic site of C. Its own record has further notes.", "HSE06": 0.43, "DD-r²SCAN": 0.45, "HISS": 0.48, "r²SCAN": 0.41}, {"member": "(-1/-2)", "note": "It lies on the quasi-cubic site of C. Its own record has further notes.", "HSE06": 0.41, "DD-r²SCAN": 0.42, "HISS": 0.46}]}, {"quantity": "the classical barrier to capturing an electron, in eV, where the level is in the gap and the curves give one under 2.5", "methods_and_checks": ["DFT, in supercells of 120 to 224 sites, with the screened hybrid HSE06, r²SCAN with 1/ε∞ of exact exchange (DD-r²SCAN), the middle-range hybrid HISS and plain r²SCAN. Each has its own band edges and its own curves, along the line between the two charges' minima. A small v is a vacancy. These missed their lab check: half of 16 in HSE06 were 0.12 to 2.3 eV where the measured activation energy is under 0.09, so a high one doesn't show that the real capture is slow."], "members": [{"member": "(+4/+3)", "note": "It lies on the quasi-cubic site of C. Its own record has further notes. In Be_C(+4), Be has left its site. In Be_C(+3), Be has left its site. HSE06's is not found, as too few points count. HISS's rests on an extended curve."}, {"member": "(+3/+2)", "note": "It lies on the quasi-cubic site of C. Its own record has further notes. In Be_C(+3), Be has left its site. In Be_C(+2), Be has left its site. HSE06's, DD-r²SCAN's, HISS's and r²SCAN's rest on an extended curve."}, {"member": "(+1/0)", "note": "It lies on the quasi-cubic site of C. +1 is never the stable charge. Its own record has further notes. HSE06's, DD-r²SCAN's, HISS's and r²SCAN's rest on an extended curve."}, {"member": "(0/-1)", "note": "It lies on the quasi-cubic site of C. Its own record has further notes. HSE06's, DD-r²SCAN's, HISS's and r²SCAN's rest on an extended curve."}, {"member": "(-1/-2)", "note": "It lies on the quasi-cubic site of C. Its own record has further notes.", "r²SCAN": 0.07}]}, {"quantity": "the classical barrier to capturing a hole, in eV, where the level is in the gap and the curves give one under 2.5", "methods_and_checks": ["DFT, in supercells of 120 to 224 sites, with the screened hybrid HSE06, r²SCAN with 1/ε∞ of exact exchange (DD-r²SCAN), the middle-range hybrid HISS and plain r²SCAN. Each has its own band edges and its own curves, along the line between the two charges' minima. A small v is a vacancy. These missed their lab check: half of 16 in HSE06 were 0.12 to 2.3 eV where the measured activation energy is under 0.09, so a high one doesn't show that the real capture is slow."], "members": [{"member": "(+4/+3)", "note": "It lies on the quasi-cubic site of C. Its own record has further notes. In Be_C(+4), Be has left its site. In Be_C(+3), Be has left its site.", "HSE06": 0.01, "DD-r²SCAN": 0.03, "r²SCAN": 0.03}, {"member": "(+3/+2)", "note": "It lies on the quasi-cubic site of C. Its own record has further notes. In Be_C(+3), Be has left its site. In Be_C(+2), Be has left its site.", "HSE06": 0.01, "DD-r²SCAN": 0.04, "HISS": 0.06, "r²SCAN": 0.01}, {"member": "(+1/0)", "note": "It lies on the quasi-cubic site of C. +1 is never the stable charge. Its own record has further notes. DD-r²SCAN's rests on an extended curve.", "r²SCAN": 0.08}, {"member": "(0/-1)", "note": "It lies on the quasi-cubic site of C. Its own record has further notes. HSE06's, DD-r²SCAN's, HISS's and r²SCAN's rest on an extended curve."}, {"member": "(-1/-2)", "note": "It lies on the quasi-cubic site of C. Its own record has further notes. HSE06's, DD-r²SCAN's and r²SCAN's rest on an extended curve."}]}]}